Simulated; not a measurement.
{"formula": "Sc3CSb", "space_group": "Cmcm", "property": "relaxed structure and formation energy", "method": {"name": "r²SCAN", "program": "dft", "known_error": "On compounds other than oxides and halides in our tests, it missed measured formation enthalpies by 0.06 eV per atom and volumes by 1.6% on average. Its competing phases and elements may have used any of our builds. Put on one zero, their energies agreed within 0.13 meV per atom in nine of ten, but about one magnetic run in fifty ended in another state."}, "notes": ["A learned potential took the relaxation's first steps, and DFT finished it. No distortion of lower symmetry was looked for, except any that an order of spins or orbitals brings, so the crystal may be unstable against one.", "The values with spin–orbit coupling rest on a further run, with no atom moved. All the others leave it out.", "The hull is built from a list of measured and predicted phases of these elements, in the same method. Most of those were relaxed by a learned potential and then loosely by DFT, which in a few left the potential's cell as it was.", "In our tests the cohesive energies of 22 transition metals missed by 0.4 eV per atom on average, and a compound carries its elements' errors in proportion.", "The states at the Fermi level are averaged over about 0.1 eV.", "A label such as Sc1 counts that element's sites, in the structure's order.", "The formation energy is relative to hcp Sc (ferromagnetic in r²SCAN, unlike the real metal; the moments lower that metal by about 40 meV per Sc atom), graphite and rhombohedral Sb."], "caution": "Some of these results are doubtful; see the notes after them.", "structure": {"cell": {"a": 3.512, "b": 11.98, "c": 9.037}, "sites": [["Sc", "4c", 0, 0.036, 0.25], ["Sc", "8f", 0, 0.38, 0.0402], ["C", "4a", 0, 0, 0], ["Sb", "4c", 0, 0.7484, 0.25]], "relaxed_in": "r²SCAN", "before_relaxation": {"source": "a calculated one from the Open Quantum Materials Database", "space_group": "Cmcm", "cell": {"a": 3.509, "b": 11.966, "c": 9.08}, "sites": [["Sc", "4c", 0, 0.0356, 0.25], ["Sc", "8f", 0, 0.3793, 0.0389], ["C", "4a", 0, 0, 0], ["Sb", "4c", 0, 0.7488, 0.25]]}}, "values": {"formation_energy_eV_per_atom": -0.86, "energy_above_hull_meV_per_atom": 35, "cohesive_energy_eV_per_atom": 5.31, "band_gap_eV": 0.0, "states_at_fermi_level_per_eV_per_atom": 0.66, "unenhanced_sommerfeld_coefficient_mJ_per_K2_per_mol_of_atoms": 1.56, "density_g_per_cm3": 4.69, "volume_Å3_per_atom": 19.01, "magnetic_order": "none", "formation_energy_with_spin_orbit_eV_per_atom": -0.86, "band_gap_with_spin_orbit_eV": 0.0, "states_at_fermi_level_with_spin_orbit_per_eV_per_atom": 0.67, "dimensions_of_bonding": 3, "is_polar": false, "nearest_neighbours_Å": {"Sc–C": 2.3, "Sc–Sb": 3.03}, "neighbours": {"Sc1": "2 C at 2.30 Å (158° apart), 3 Sb (2 at 3.09 and 1 at 3.45 Å) and 10 Sc (4 at 3.19, 4 at 3.31 and 2 at 3.51 Å)", "Sc2": "2 C at 2.30 Å (100° apart), 9 Sc at 2.97 to 3.65 Å and 3 Sb (2 at 3.03 and 1 at 3.04 Å)", "C": "6 Sc at 2.30 Å [CSc₆ octahedron, angles 80 to 100°]", "Sb": "9 Sc at 3.03 to 3.45 Å and 2 Sb at 3.51 Å"}, "lowest_mixture_of_other_formulas": [{"formula": "Sc10C3Sb4", "space_group": "I4/mmm", "share_of_atoms": 0.85, "formation_energy_eV_per_atom": -0.936, "structure_is_from": "Alexandria"}, {"formula": "Sc2C", "space_group": "R-3m", "share_of_atoms": 0.15, "formation_energy_eV_per_atom": -0.579, "structure_is_by_analogy": true}], "energy_above_that_mixture_meV_per_atom": 22}, "notes_on_the_results": {"notes": ["The crystal lies 35 meV per atom above another structure of this formula, one from OQMD in space group Pm-3m. That structure has a formation energy of −0.895 eV per atom and 18.4 Å³ per atom, and is listed with 5 atoms in its primitive cell. On its own mesh of k-points, that structure's gap is zero in r²SCAN.", "No lower state came from starting with parallel or opposed spins. The first, coarse run had moments, which died in the relaxation."]}, "run_times": {"relaxation_and_ground_state": ["The learned potential PET-MAD, first guess at the structure, which DFT may not use (10 atoms): 9 s on 4 vCPUs (Intel Xeon).", "r²SCAN single point, 9 runs (10 atoms): from 21 s to 91 s (both of those: 160 k-points, spin-polarised, light settings) on 4 vCPUs, summing to 6.5 min.", "r²SCAN single point, 3 runs (spin-polarised, light settings): from 30 s to 38 s (both of those: 20 atoms, 80 k-points) on 16 vCPUs (Intel Xeon), summing to 98 s.", "r²SCAN relaxation, 3 runs (10 atoms): from 17 s (450 k-points, 5 steps) to 63 s (288 k-points, spin-polarised, 7 steps) on 16 vCPUs (Intel Xeon), summing to 2.0 min.", "r²SCAN single point with band energies (10 atoms, 288 k-points, bands at 242 k-points): 19 s on 16 vCPUs (Intel Xeon).", "r²SCAN single point with density of states (10 atoms, 108 k-points, 864-point k-mesh for the density of states): 23 s on 16 vCPUs (Intel Xeon).", "r²SCAN+SOC single point with density of states (10 atoms, 108 k-points, 864-point k-mesh for the density of states): 30 s on 16 vCPUs (Intel Xeon).", "Together these used 1.7 vCPU-hours."]}}